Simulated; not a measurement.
{"formula": "K2CuGa3Se6", "space_group": "C2/c", "property": "an insulator's quasiparticle gap, as photoemission measures it", "method": {"name": "G₀W₀, starting from the crystal as relaxed in r²SCAN+rVV10", "program": "dft", "settings": {"start": "HSE06"}, "as_run": ["G₀W₀ from HSE06, by the DFT code, on the structure that r²SCAN+rVV10 relaxed in the DFT code, with the screening's full dependence on frequency and without spin–orbit coupling or phonons."], "by_quantity": ["band gap, least direct gap: G₀W₀ from HSE06"], "in_general": "One step of many-body perturbation theory corrects a starting functional's band edges for screened exchange and correlation. Excitons, phonons and spin–orbit coupling, which usually lower absorption edges, are left out. Started from r²SCAN it averaged 0.1 eV above 24 simple solids' measured gaps, and started from HSE06 0.3, scattering by 0.2. Those tests extrapolated the basis, where this calculation takes the DFT code's correction for it, and their errors needn't hold where compact d or f levels form a band edge. The DFT code calculates the quasiparticle levels. Our own scripts extrapolate them in k-points, apply the DFT code's correction for the incomplete basis, interpolate the corrections onto the crystal's denser bands, and for heavy atoms may estimate spin–orbit coupling from its effect in r²SCAN."}, "notes": ["G₀W₀ from HSE06, by the DFT code, on the structure that r²SCAN+rVV10 relaxed in the DFT code, with the screening's full dependence on frequency and without spin–orbit coupling or phonons."], "caution": "Some of these results are doubtful; see the notes after them.", "structure": {"cell": {"a": 10.986, "b": 11.01, "c": 20.649, "beta": 97.7}, "sites": [["K", "8f", 0.0861, 0.1924, 0.0811], ["K", "8f", 0.1706, 0.4331, 0.4187], ["Cu", "8f", 0.2505, 0.3129, 0.2501], ["Ga", "4e", 0, 0.0576, 0.25], ["Ga", "4e", 0, 0.5679, 0.25], ["Ga", "8f", 0.0336, 0.1874, 0.8817], ["Ga", "8f", 0.2173, 0.437, 0.6192], ["Se", "8f", 0.0867, 0.3003, 0.5484], ["Se", "8f", 0.1008, 0.4336, 0.1814], ["Se", "8f", 0.114, 0.0569, 0.6798], ["Se", "8f", 0.1349, 0.1922, 0.3186], ["Se", "8f", 0.1497, 0.3177, 0.82], ["Se", "8f", 0.1887, 0.0741, 0.9518]], "relaxed_in": "r²SCAN+rVV10", "starting_structure": "a measured one from the Crystallography Open Database"}, "values": {"band_gap_by_G₀W₀_from_HSE06_in_eV": 3.07, "least_direct_gap_by_G₀W₀_from_HSE06_in_eV": 3.07, "excess_of_the_least_direct_gap_over_the_band_gap_by_G₀W₀_from_HSE06_in_eV": 0}, "notes_on_the_results": {"notes": ["Band gap by G₀W₀: 3.07 eV, direct, at Γ. Other k-points, in another valley or along a flat band, lie so near an edge in energy that whether the gap is direct is too close to tell. Taken at face value, the valence band is 0.03 eV lower at the zone-boundary point k = (0.5, 0.5, 0) than at Γ. Here k is in the reciprocal axes of the conventional cell.", "In HSE06, G₀W₀'s two edge states lie 2.42 eV apart. With bare exact exchange in place of HSE06's exchange and correlation they would lie 9.3 eV apart, so screening takes back 6.2 eV. The quasiparticles' weights Z are 0.77 at the top and 0.82 at the bottom.", "Convergence: 4 k-points, with the screening and the empty bands cut off at 100 eV, give an unconverged 2.77 eV between the final edge states. Extrapolating the mesh, from 2 and 4 points, changes that by +0.06 eV. The DFT code's own correction for the incomplete basis, taken from two further runs on that finer mesh, one without it and one with it and with the program's own choice of bands and screening cutoff, changes those states' separation by +0.24 eV. The numerical error is about ±0.26 eV, mostly from the basis. That error's share from the basis isn't measured for this crystal, but is taken as 40% of the correction, and at least 0.25 eV.", "The compact d levels of Cu converge very slowly with the basis in GW, so where they form a band edge, the gap rests on the DFT code's correction for that basis, and may be off by a few tenths of an eV. Spin–orbit coupling narrows r²SCAN's gap by 0.04 eV."], "on_the_method": {"caveats": ["The compact d levels of Cu converge very slowly with the basis in GW, so where they form a band edge, the gap rests on the DFT code's correction for that basis, and may be off by a few tenths of an eV.", "The numerical error is about ±0.26 eV, mostly from the basis. That error's share from the basis isn't measured for this crystal, but is taken as 40% of the correction, and at least 0.25 eV."], "uncertainty_of_the_calculation": {"band gap": "0.26 eV"}}}, "run_times": {"this_calculation": ["G₀W₀@HSE06 quasiparticle energies with their ground state, 2 runs (48 atoms, 3,154 bands, 100 eV screening cutoff): 5.7 min (4 k-points) and 6.3 min (2 k-points) on 60 vCPUs (Intel Xeon).", "G₀W₀@HSE06 quasiparticle energies without the basis correction, with their ground state (48 atoms, 4 k-points, 3,154 bands, 100 eV screening cutoff): 77 s on 60 vCPUs (Intel Xeon).", "G₀W₀@HSE06 quasiparticle energies with the basis correction, with their ground state (48 atoms, 4 k-points, 1,890 bands, 101 eV screening cutoff): 5.9 min on 60 vCPUs (Intel Xeon).", "r²SCAN single point, 2 runs (48 atoms): 11 s (9 k-points) and 32 s (36 k-points) on 16 vCPUs (AMD EPYC).", "r²SCAN single point with band energies, 2 runs (48 atoms, 9 k-points): 36 s (bands at 12 k-points) and 57 s (bands at 32 k-points) on 16 vCPUs.", "r²SCAN+SOC single point with band energies (48 atoms, 9 k-points, with a search for the band edges over many further k-points): 1.8 min on 16 vCPUs (Intel Xeon).", "Together these used 20 vCPU-hours."]}}